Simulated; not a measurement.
{"formula": "PtSnS4", "space_group": "P2/m", "property": "large polarons", "method": {"name": "r²SCAN+rVV10, by Fröhlich's model and Feynman's solution of it, from the band masses, the Born charges and the vibrations at Γ, with the response to a field in r²SCAN", "program": "dft", "known_error": "In our tests on six simple semiconductors and halides, the electrons' coupling lay within 20% of the value that follows from measurements in five (listed by Devreese, arXiv:cond-mat/0004497) and was half of it in CuCl (whose measured phonon we took from memory), and holes, edges of d or f bands and compounds of Pb, Bi or Po weren't tested."}, "notes": ["Spin–orbit coupling is left out. Where an edge is made of the levels of Pt or Sn, other than s levels, it can change that carrier's mass severalfold, and the other values change with the mass.", "Masses are in electron masses, at the polar phonons' energy from each band edge, and α is the Fröhlich coupling. The model leaves out short-range forces, which can trap a carrier whatever its α.", "Here k is in the reciprocal vectors of the cell that is given.", "The remaining notes are on the crystal's structure and ground state.", "The gap in r²SCAN+rVV10 is typically 20 to 30% too narrow, by our tests."], "caution": "Some of these results are doubtful; see the notes after them.", "values": {"electron_frohlich_coupling": 0.511, "electron_polaron_binding_meV": 14, "electron_polaron_mass_m_e": 0.61, "hole_frohlich_coupling": 0.861, "hole_polaron_binding_meV": 25, "hole_polaron_mass_m_e": 1.2, "mean_longitudinal_polar_phonon_meV": 28}, "structure": {"cell": {"a": 6.223, "b": 3.61, "c": 5.586, "beta": 90.84}, "sites": [["Pt", "1a", 0, 0, 0], ["Sn", "1e", 0.5, 0.5, 0], ["S", "2m", 0.3162, 0, 0.2512], ["S", "2n", 0.1447, 0.5, 0.7693]], "relaxed_in": "r²SCAN+rVV10", "starting_structure": "a calculated one from the Open Quantum Materials Database"}, "ground_state": {"method": "r²SCAN+rVV10", "program": "dft", "energy_above_hull_meV_per_atom": 7, "magnetic_order": "none"}, "notes_on_the_results": {"notes": ["ε∞ is 9.33 and ε₀ is 13.3, and 1/ε∞ − 1/ε₀, as a mean over directions, is 0.0301. The longitudinal polar modes that screen most lie between 14 and 41 meV.", "Electrons, at a point near k = (0.22, 0.27, −0.18): the conductivity mass is 0.56, and α uses ⟨√m⟩² = 0.57. Summed over the polar modes, α is 0.51, and with a mean phonon of 28 meV the length √(ħ/2mω) is 15.4 Å. The polaron is bound by 14.4 meV, and its mass is 0.61. Another valley at the zone-boundary point k = (0.5, 0, −0.5), 0.12 eV further from the gap, is left out.", "Holes, at a point near k = (0, 0.04, 0): the conductivity mass is 0.91, and α uses ⟨√m⟩² = 1.5. Summed over the polar modes, α is 0.86, and with a mean phonon of 29 meV the length √(ħ/2mω) is 9.4 Å. The polaron is bound by 24.9 meV, and its mass is 1.2. With the band's anisotropy, the coupling is taken to add to the polaron's mass as α = 1.51 would in a round band. By direction and band, the masses run from about 0.28 to 6.5 or more, so one mass stands for them only roughly.", "With so narrow a calculated gap, ε∞ and a light band's mass can be far off, and the polarons' values with them.", "The remaining notes are on the crystal's structure and ground state.", "The crystal's relaxation moved far from the starting structure."]}, "run_times": {"this_property": ["r²SCAN+rVV10 finite-difference Γ-point phonons with their ground state (6 atoms, 120 k-points): 28 s on 16 vCPUs (AMD EPYC).", "r²SCAN DFPT permittivity and Born charges with their ground state (6 atoms, 120 k-points, 550-point k-mesh for the density and further k-points of its own for the field's response): 44 s on 16 vCPUs (AMD EPYC).", "r²SCAN+rVV10 single point with band energies, 2 runs (6 atoms, 72 k-points): 6 s (bands at 392 k-points) and 6 s (bands at 197 k-points) on 16 vCPUs (AMD EPYC).", "r²SCAN+rVV10 single point with band energies, 4 runs (6 atoms, 72 k-points): from 6 s to 7 s (both of those: bands at 19 k-points) on 4 vCPUs (AMD EPYC), summing to 26 s.", "Together these used 24 vCPU-minutes."]}}